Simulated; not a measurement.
{"formula": "Ag3NpI2Br6", "space_group": "C2/m", "property": "relaxed structure and formation energy", "method": {"name": "r²SCAN+rVV10", "program": "dft", "known_error": "On compounds of Pa to Cm in our tests, with or without rVV10, it missed over 50 measured formation enthalpies by 0.07 to 0.08 eV per atom and 147 volumes by 2.2% on average."}, "notes": ["A learned potential took the relaxation's first steps, and DFT finished it. No distortion of lower symmetry was looked for, except any that an order of spins or orbitals brings, so the crystal may be unstable against one.", "The values with spin–orbit coupling rest on a further run, with no atom moved and the spins started along c. All the others leave it out. With Pa to Cm we haven't tested the coupling's effect on the formation energy against measurement, and it can differ much between functionals and between programs.", "The hull is built from a list of measured and predicted phases of these elements, in the same method. Most of those were relaxed by a learned potential and then loosely by DFT, which in a few left the potential's cell as it was.", "In our tests the cohesive energies of 22 transition metals missed by 0.4 eV per atom on average, and a compound carries its elements' errors in proportion.", "In our tests the cohesive energies of Th to Cm missed by up to 1 eV per atom.", "The states at the Fermi level are averaged over about 0.1 eV.", "A label such as Ag1 counts that element's sites, in the structure's order.", "Our list of phases has no other structure of this formula, so none was compared.", "A partly filled 5f shell has several states in r²SCAN, and a calculation can end in one that is up to 0.1 eV per atom above the lowest, with another gap and another ranking of the magnetic orders.", "The moments on neptunium are the spins alone, without the orbital moment, which opposes the spin and is usually as large or larger. The real moments on neptunium, and their order, may be quite different, or they may vanish.", "Neptunium has no stable isotope, so this crystal is radioactive.", "Without a U, r²SCAN+rVV10 can turn an insulating oxide or halide with moments into a metal.", "r²SCAN+rVV10 can give a metal moments that are too large, or that the real one lacks, and can choose the wrong order."], "caution": "Some of these results are doubtful; see the notes after them.", "values": {"formation_energy_eV_per_atom": -0.842, "energy_above_hull_meV_per_atom": 26, "cohesive_energy_eV_per_atom": 3.03, "band_gap_eV": 0.0, "states_at_fermi_level_per_eV_per_atom": 0.43, "unenhanced_sommerfeld_coefficient_mJ_per_K2_per_mol_of_atoms": 1.02, "density_g_per_cm3": 5.86, "volume_Å3_per_atom": 30.54, "magnetic_order": "antiferromagnetic", "kind_of_order_is_decided_in_this_method": false, "net_moment_μB_per_formula_unit": 0.0, "formation_energy_with_spin_orbit_eV_per_atom": -0.85, "band_gap_with_spin_orbit_eV": 0.0, "states_at_fermi_level_with_spin_orbit_per_eV_per_atom": 0.45, "dimensions_of_bonding": 3, "is_polar": false, "nearest_neighbours_Å": {"Np–Br": 2.77, "Ag–I": 2.8}, "neighbours": {"Ag1": "2 I at 2.80 Å and 4 Br at 2.91 Å [AgI₂Br₄ octahedron, angles 86 to 94°]", "Ag2": "2 I at 2.82 Å and 4 Br (2 at 2.90 and 2 at 2.91 Å) [AgI₂Br₄ octahedron, angles 86 to 94°]", "Np": "6 Br (2 at 2.77 and 4 at 2.78 Å) [NpBr₆ octahedron]", "I": "3 Ag (1 at 2.80 and 2 at 2.82 Å)", "Br1": "1 Np at 2.77 Å and 2 Ag at 2.91 Å", "Br2": "1 Np at 2.78 Å and 2 Ag at 2.90 and 2.91 Å"}, "lowest_mixture_of_other_formulas": [{"formula": "Ag2NpBr6", "space_group": "R-3", "share_of_atoms": 0.75, "formation_energy_eV_per_atom": -1.099, "structure_is_from": "Alexandria"}, {"formula": "AgI", "space_group": "P6_3mc", "share_of_atoms": 0.167, "formation_energy_eV_per_atom": -0.269, "structure_is_from": "the Materials Project"}, {"formula": "I2", "share_of_atoms": 0.083}], "energy_above_that_mixture_meV_per_atom": 26}, "structure": {"cell": {"a": 14.08, "b": 8.085, "c": 6.449, "beta": 93.25}, "sites": [["Ag", "2a", 0, 0, 0], ["Ag", "4f", 0.25, 0.25, 0.5], ["Np", "2d", 0, 0.5, 0.5], ["I", "4i", 0.1736, 0, 0.2345], ["Br", "4i", 0.3481, 0, 0.7553], ["Br", "8j", 0.084, 0.2529, 0.7471]], "relaxed_in": "r²SCAN+rVV10", "before_relaxation": {"source": "a calculated one from the Alexandria database", "space_group": "C2/m", "cell": {"a": 15.148, "b": 8.347, "c": 6.719, "beta": 101.39}, "sites": [["Ag", "2a", 0, 0, 0], ["Ag", "4f", 0.25, 0.25, 0.5], ["Np", "2d", 0, 0.5, 0.5], ["I", "4i", 0.1704, 0, 0.2429], ["Br", "4i", 0.3678, 0, 0.7274], ["Br", "8j", 0.0869, 0.267, 0.7433]]}}, "notes_on_the_results": {"notes": ["Through its 2 I and 4 Br, Ag1 shares corners with 8 Ag (Ag–I/Br–Ag 128 to 132°) and 4 Np. Through its 2 I and 4 Br, Ag2 shares edges with 2 Ag and 2 Np, and corners with 4 Ag (Ag–I/Br–Ag 128 to 132°). Through its 6 Br, Np shares edges with 4 Ag, and corners with 4 Ag.", "The formation energy is relative to fcc Ag, α-Np, solid I₂ and solid Br₂.", "The magnetic order is undecided, since the orders that were compared may have ended in different structures or states.", "Its Fermi level lies about 0.2 eV below a gap of about 0.6 eV, with 2 holes between them for every 24 atoms. r²SCAN puts the filled 5f levels of neptunium too high and the empty ones too low, which can close a gap."]}, "run_times": {"relaxation_and_ground_state": ["The learned potential PET-OMat, first guess at the structure, which DFT may not use (12 atoms): 8 s on 4 vCPUs (Intel Xeon).", "r²SCAN+rVV10 single point, 2 runs (12 atoms): 96 s (48 k-points, light settings) and 16 min (24 k-points, spin-polarised) on 4 vCPUs (Intel Xeon).", "r²SCAN+rVV10 single point, 22 runs (spin-polarised): from 36 s (12 atoms, 48 k-points, light settings) to 12 min (24 atoms, 120 k-points) on 16 vCPUs, summing to 86 min.", "r²SCAN+rVV10 single point (24 atoms, 128 k-points, spin-polarised): 14 min on 32 vCPUs (Intel Xeon).", "r²SCAN+rVV10 relaxation, 2 runs (12 atoms, 120 k-points, spin-polarised): 6.1 min (6 steps) and 7.1 min (9 steps) on 16 vCPUs (Intel Xeon).", "r²SCAN+rVV10 relaxation (24 atoms, 128 k-points, spin-polarised, 5 steps): 25 min on 32 vCPUs (Intel Xeon).", "r²SCAN+rVV10 single point with band energies, 3 runs (24 atoms, 128 k-points, bands at 106 k-points, spin-polarised): 14 to 20 min each on 32 vCPUs, summing to 54 min.", "r²SCAN+rVV10 single point with band energies (24 atoms, 128 k-points, bands at 106 k-points, spin-polarised): 22 min on 16 vCPUs (Intel Xeon).", "r²SCAN+rVV10 single point with density of states (24 atoms, 30 k-points, 240-point k-mesh for the density of states, spin-polarised): 12 min on 16 vCPUs (Intel Xeon).", "r²SCAN+rVV10+SOC single point with density of states (24 atoms, 30 k-points, 240-point k-mesh for the density of states): 44 min on 16 vCPUs (Intel Xeon).", "Together these used 98 vCPU-hours."]}}